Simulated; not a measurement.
{"formula": "MgFe2O4", "space_group": "Fd-3m", "property": "relaxed structure and formation energy", "method": {"name": "r²SCAN+U (U = 2.5 eV on Fe)", "program": "dft", "known_error": "On oxides and halides with a U in our tests, it missed measured formation enthalpies by 0.03 eV per atom and volumes by 1% on average. Its competing phases and elements may have used any of our builds. Put on one zero, their energies agreed within 0.13 meV per atom in nine of ten, but about one magnetic run in fifty ended in another state."}, "notes": ["A learned potential took the relaxation's first steps, and DFT finished it. No distortion of lower symmetry was looked for, except any that an order of spins or orbitals brings, so the crystal may be unstable against one.", "The hull is built from a list of measured and predicted phases of these elements, in the same method. Most of those were relaxed by a learned potential and then loosely by DFT, which in a few left the potential's cell as it was.", "The energies of the metals with a U, and of O₂, F₂ and Cl₂, each have a shift that is fitted to measured formation enthalpies.", "The formation energy is relative to hcp Mg, Fe's fitted energy and O₂'s fitted energy.", "A real form can lie above another if it is made at high pressure or temperature. DFT can also misrank two forms, as r²SCAN puts rutile above anatase, and hcp Co above bcc.", "Its gap is called direct or indirect in the zone of the magnetic cell, which is twice as large as the crystal's primitive cell and folds its bands.", "In our tests on oxides, the gap in r²SCAN with a U missed measured ones by 0.5 eV on average, and was about as often too wide as too narrow.", "r²SCAN+U can choose the wrong magnetic order, or give one to a crystal that really has none."], "values": {"formation_energy_eV_per_atom": -2.067, "energy_above_hull_meV_per_atom": 44, "band_gap_eV": 1.99, "gap_is_direct": true, "least_direct_gap_eV": 1.99, "density_g_per_cm3": 4.38, "volume_Å3_per_atom": 10.84, "magnetic_order": "antiferromagnetic", "kind_of_order_is_decided_in_this_method": true, "net_moment_μB_per_formula_unit": 0.0, "dimensions_of_bonding": 3, "is_polar": false, "nearest_neighbours_Å": {"Mg–O": 1.98, "Fe–O": 2.04}, "neighbours": {"Mg": "4 O at 1.98 Å [MgO₄ tetrahedron]", "Fe": "6 O at 2.04 Å [FeO₆ octahedron, angles 85 to 95°]", "O": "1 Mg at 1.98 Å and 3 Fe at 2.04 Å"}, "shortest_distances_of_other_pairs_Å": {"Fe–Fe": 2.99, "Mg–Fe": 3.51, "Mg–Mg": 3.67}, "lowest_mixture_of_other_formulas": [{"formula": "Fe2O3", "space_group": "R-3c", "share_of_atoms": 0.714, "formation_energy_eV_per_atom": -1.703, "structure_is_from": "the Materials Project"}, {"formula": "MgO", "space_group": "Fm-3m", "share_of_atoms": 0.286, "formation_energy_eV_per_atom": -3.047, "structure_is_from": "the Materials Project"}], "energy_above_that_mixture_meV_per_atom": 19}, "measured": ["Measured: density 4.52 g/cm³ (spinel, given as specific gravity).", "Measured: density 4.52 g/cm³ (cubic).", "Measured: formation enthalpy -2.1135 eV/atom (magnesioferrite, 298.15 K).", "Measured: formation enthalpy -1427 kJ/mol (magnesioferrite, inverse spinel, 298 K).", "Measured: formation enthalpy -1428 kJ/mol (α, cubic).", "Measured: saturation moment per atom 0.157 μB (spinel).", "Measured: saturation moment per atom 0.157 μB (spinel, 0 K).", "Measured: volume 10.43 Å³/atom (diffraction)."], "structure": {"origin_choice": 2, "cell": {"a": 8.468}, "sites": [["Mg", "8a", 0.125, 0.125, 0.125], ["Fe", "16d", 0.5, 0.5, 0.5], ["O", "32e", 0.26, 0.26, 0.26]], "relaxed_in": "r²SCAN+U (U = 2.5 eV on Fe)", "before_relaxation": {"source": "a calculated one from the Materials Project", "space_group": "Fd-3m", "origin_choice": 2, "cell": {"a": 8.439}, "sites": [["Mg", "8a", 0.125, 0.125, 0.125], ["Fe", "16d", 0.5, 0.5, 0.5], ["O", "32e", 0.2604, 0.2604, 0.2604]]}}, "notes_on_the_results": {"notes": ["Through its 4 O, Mg shares corners with 12 Fe. Through its 6 O, Fe shares edges with 6 Fe, and corners with 6 Mg.", "The crystal lies 44 meV per atom above another structure of this formula, one from the Materials Project in space group P4_122. That structure has a formation energy of −2.111 eV per atom and 10.5 Å³ per atom, and is listed with 28 atoms in its primitive cell. On its own mesh of k-points, that structure's gap is 2.4 eV in r²SCAN+U (a full calculation may find another magnetic order, and a gap that differs by about 1 eV). The Materials Project or the COD lists a sample in that space group.", "The relaxed crystal is itself among the listed phases, and the Materials Project or the COD lists a sample in its space group.", "Occupations of the d shells' natural orbitals, out of 1 for each spin, with U = 2.5 eV on Fe: Fe, majority 1.00 × 3, 0.99 × 2 and minority 0.27 × 2, 0.08 × 2, 0.07."]}, "run_times": {"relaxation_and_ground_state": ["r²SCAN+U single point, 8 runs (spin-polarised): from 7 s (14 atoms, 4×4×4 k-mesh, light settings) to 22 s (28 atoms, 32 k-points, light settings) on 4 vCPUs (AMD EPYC), summing to 1.7 min.", "r²SCAN+U single point (28 atoms, 216 k-points, spin-polarised): 22 s on 16 vCPUs (AMD EPYC).", "r²SCAN+U relaxation (14 atoms, 4×4×4 k-mesh, spin-polarised, 5 steps): 14 s on 4 vCPUs (AMD EPYC).", "r²SCAN+U relaxation, 2 runs (28 atoms, 36 k-points, spin-polarised): 13 s (5 steps) and 23 s (4 steps) on 16 vCPUs (AMD EPYC).", "r²SCAN+U single point, 2 runs (14 atoms, 4×4×4 k-mesh): 5 s (light settings) and 14 s (spin-polarised) on 4 vCPUs (AMD EPYC).", "r²SCAN+U single point with band energies, 2 runs (28 atoms, 216 k-points, spin-polarised): 27 s (bands at 6 k-points) and 50 s (bands at 64 k-points) on 16 vCPUs (AMD EPYC).", "Together these used 45 vCPU-minutes."]}}